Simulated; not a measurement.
{"reaction": "SeH(NiPr2) → SeH(NHiPr) + propene", "what": "Loss of an alkene from NiPr2 in (diisopropylamido)hydridoselenium, in the gas", "ligands": {"NiPr2": "diisopropylamido", "NHiPr": "isopropylamido"}, "about": "Each species is calculated as one uncharged molecule in vacuum, in its lowest form found, whatever its form in a real solid, liquid or vapour. Molecules are chosen to fill series, and some have never been made.", "series": ["Loss of an alkene from NiPr2 in MH(NiPr2), in the gas", "Loss of an alkene from X in SeHX, in the gas"], "method": {"program": "The DFT code, in Gaussian basis sets, with all electrons and scalar relativity (X2C).", "structures": "Shapes, conformers and spins were searched with the learned potential OrbMol-v2. The lowest few of each spin were then relaxed in PBE0-D3(BJ), which also gave the harmonic vibrations. That used x2c-TZVPPall on C and H, and the energies' basis on other atoms.", "energies": "Single points on those structures, each with a search for lower electronic states, in x2c-TZVPPall (quadruple zeta from K on) with added diffuse functions, and with no counterpoise correction. Open shells are unrestricted, and so is a singlet where that lowers it. Each species has the spin that is lowest in ωB97M-V, which is the main method. ωB97M(2) is a double hybrid.", "CCSD(T)": "On restricted Hartree–Fock orbitals, in x2c-TZVPPall, plus MP2's change on going to x2c-QZVPPall with added diffuse functions. Hf to Hg instead have cc-pwCVTZ-PP and cc-pwCVQZ-PP, with core potentials. The valence is correlated, with any shells just under it, and the rest is frozen. It isn't extrapolated to a complete basis.", "thermal_terms": "An ideal gas at 1 bar, of rigid rotors with PBE0-D3(BJ)'s unscaled harmonic vibrations. The entropy of modes under about 100 cm⁻¹ is damped by Grimme's formula. Only one conformer counts, so entropies and free energies of floppy molecules are rough. All the methods share these terms, and the spin–orbit shift.", "charges_and_bond_orders": "Intrinsic charges and spin populations come from the DFT code's own form of intrinsic atomic orbitals, and bond orders are Wiberg–Mayer indices in similar orbitals.", "spin_orbit_coupling": "Only degenerate radicals' first-order lowering is counted, from their PBE0 orbitals, or for a free atom from the DFT code's built-in PBE atom."}, "check_against_measurements": "This kind of step is unchecked, as the check had no such case. On 16 measured enthalpies of reductive elimination (of H2, CH4, SiH4 or a halogen, mostly from groups 13 and 14), ωB97M-V is off by a mean of 11 kJ/mol (3.7%), and passes the marks that were set beforehand.", "check_of_the_search": "Of 139 random reactions that were searched again, with 2.5 times the effort and other random starts, 0 of 263 species and 2 of 32 saddles came out over 4 kJ/mol lower. The largest fall in a barrier was 41 kJ/mol (13%). The reaction enthalpies moved by a mean of 0.1 kJ/mol (0.04%). That leaves out 1 whose repeat hadn't ended.", "products_less_reactants": {"enthalpy_at_298_K_kJ_per_mol": {"ωB97M-V": 66.9, "PBE0-D3(BJ)": 76.1, "r²SCAN-D4": 66.4, "ωB97M(2)": 69.7, "CCSD(T)": 66.3}, "agreement": "The 5 values agree on its sign. They span 10 kJ/mol, or 15% of ωB97M-V's.", "its_parts_kJ_per_mol": {"ωB97M-V electronic energy": 75.4, "spin–orbit shift": 0.0, "PBE0-D3(BJ) zero-point energy": -10.8, "heating to 298 K": 2.2}, "PBE0-D3(BJ)_entropy_at_298_K_J_per_mol_K": 190, "ωB97M-V_Gibbs_energy_at_1_bar_kJ_per_mol": {"298 K": 10, "500 K": -29, "700 K": -68}, "D3(BJ)_dispersion's_part_of_PBE0's_value_kJ_per_mol": 19.4}, "barrier": {"path": "One step, in the reactant's spin, in which a hydrogen moves from the alkyl group's second carbon to the ligand's donor atom, whose bond to that group breaks. No other mechanism was searched, and one may be faster.", "search": "It's the lowest found in 32 tries with the learned potential OrbMol-v2, refined in PBE0-D3(BJ). Only the potential's own saddle, which lies close by, was followed downhill to both sides.", "check_against_measurements": "This kind of step is unchecked, as the check had no such case. A check on 9 measured activation energies (of β-hydride elimination from alkyls of B, Al and Ga, and of the decay of SiH4, Si2H6 and GeH4) missed its marks, as only 5 gave a saddle in PBE0. With ωB97M-V added for such saddles, 9 of the same cases give one, and ωB97M-V is off by a mean of 10 kJ/mol (6.3%), and most on Si2H6, whose saddle lies under its products. Its changes between like molecules are 83% off, and too few are clear for a verdict.", "from_the_separate_reactants_to_the_saddle_without_tunnelling": {"enthalpy_at_298_K_kJ_per_mol": {"ωB97M-V": 273.4, "PBE0-D3(BJ)": 252.9, "r²SCAN-D4": 231.6, "ωB97M(2)": 268.2, "CCSD(T)": 259.1}, "agreement": "The 5 values agree on its sign. They span 42 kJ/mol, or 15% of ωB97M-V's.", "its_parts_kJ_per_mol": {"ωB97M-V electronic energy": 288.8, "spin–orbit shift": 0.0, "PBE0-D3(BJ) zero-point energy": -15.2, "heating to 298 K": -0.2}, "PBE0-D3(BJ)_entropy_at_298_K_J_per_mol_K": 2, "ωB97M-V_Gibbs_energy_at_1_bar_kJ_per_mol": {"298 K": 273, "500 K": 272, "700 K": 271}, "D3(BJ)_dispersion's_part_of_PBE0's_value_kJ_per_mol": -1.2}, "saddle_in_PBE0-D3(BJ)": {"imaginary_wavenumber_cm⁻¹": 1144, "breaking": [{"bond": "C–H", "length_Å": 1.675, "order": 0.27}, {"bond": "N–C", "length_Å": 1.583, "order": 0.83}], "forming": [{"bond": "N–H", "length_Å": 1.148, "order": 0.59}], "moving_hydrogen's_intrinsic_charge_e": 0.28, "centre's_intrinsic_charge_e": 0.01, "atoms_Å": "Se 0.000 0.000 0.000; H -1.049 0.855 -0.561; C -1.587 1.568 2.392; C -1.749 0.085 2.602; C -3.140 -0.409 2.627; N -1.323 -0.726 1.310; C -0.885 -2.110 1.694; C -1.135 -3.082 0.559; C 0.544 -2.159 2.200; H -1.898 2.076 3.306; H -0.561 1.857 2.163; H -2.234 1.917 1.584; H -1.098 -0.265 3.405; H -3.915 0.346 2.538; H -3.380 -1.214 3.314; H -2.456 -0.832 1.158; H -1.556 -2.371 2.515; H -2.181 -3.052 0.251; H -0.513 -2.855 -0.307; H -0.906 -4.096 0.891; H 0.731 -1.417 2.977; H 0.742 -3.146 2.622; H 1.264 -2.000 1.394"}}, "rates": {"method": "Transition-state theory for this one path, with no tunnelling or recrossing. It's capped where the step or its reverse would outrun the collisions of hard spheres 5 Å across. It's the forward rate alone, in the high-pressure limit, so a small molecule at a reactor's pressure can be far slower, and a surface far faster. The rates aren't checked against measurements, and an error of 10 kJ/mol changes one 8-fold at 300 °C. The methods share their entropies, whose error can be tenfold too, and isn't in the spread.", "200 °C": {"log10_of_the_rate_per_s": {"ωB97M-V": -17.0, "PBE0-D3(BJ)": -14.8, "r²SCAN-D4": -12.4, "ωB97M(2)": -16.5, "CCSD(T)": -15.5}, "spread_across_methods_in_powers_of_ten": 4.6, "in_ωB97M-V": {"set_by": "the saddle", "ΔH_kJ_per_mol": 274, "log10_of_the_prefactor_of_exp(−ΔH/RT)_per_s": 13.2}}, "300 °C": {"log10_of_the_rate_per_s": {"ωB97M-V": -11.7, "PBE0-D3(BJ)": -9.8, "r²SCAN-D4": -7.9, "ωB97M(2)": -11.2, "CCSD(T)": -10.4}, "spread_across_methods_in_powers_of_ten": 3.8, "in_ωB97M-V": {"set_by": "the saddle", "ΔH_kJ_per_mol": 274, "log10_of_the_prefactor_of_exp(−ΔH/RT)_per_s": 13.3}}, "400 °C": {"log10_of_the_rate_per_s": {"ωB97M-V": -7.9, "PBE0-D3(BJ)": -6.3, "r²SCAN-D4": -4.6, "ωB97M(2)": -7.5, "CCSD(T)": -6.8}, "spread_across_methods_in_powers_of_ten": 3.2, "in_ωB97M-V": {"set_by": "the saddle", "ΔH_kJ_per_mol": 274, "log10_of_the_prefactor_of_exp(−ΔH/RT)_per_s": 13.4}}}, "species": [{"species": "SeH(NiPr2)", "name": "(diisopropylamido)hydridoselenium", "formula": "C6H15NSe", "spin": "singlet", "starts_relaxed": {"by the learned potential": 36, "by DFT, until clearly higher": 3}, "in_PBE0-D3(BJ)": {"bonds_to_the_centre": [{"ligand": "H", "count": 1, "distances_Å": {"Se–H": 1.485}, "bond_order": 0.94, "relaxed_force_constant_N_per_m": 302, "ligand's_intrinsic_charge_e": 0.02}, {"ligand": "NiPr2", "count": 1, "distances_Å": {"Se–N": 1.828}, "bond_order": 0.97, "relaxed_force_constant_N_per_m": 302, "ligand's_intrinsic_charge_e": -0.17}], "angles_degrees": {"H–Se–N": [101]}, "centre's_charge_e": {"intrinsic": 0.15, "Bader": 0.47}, "dipole_moment_D": 1.45, "highest_filled_level_eV": -6.42, "orbital_gap_eV": 6.08, "zero_point_energy_kJ_per_mol": 531.6, "entropy_at_298_K_J_per_mol_K": 429, "strongest_harmonic_infrared_bands_[cm⁻¹,km/mol]": [[1399, 66], [2287, 59], [3051, 70], [3130, 96], [3140, 67]], "atoms_Å": "Se 0.000 0.000 0.000; H -1.137 -0.531 -0.795; C -1.128 1.214 2.809; C -1.407 -0.231 2.433; C -2.797 -0.370 1.826; N -0.312 -0.776 1.625; C -0.021 -2.208 1.749; C -0.782 -3.118 0.793; C 1.474 -2.454 1.643; H -1.885 1.576 3.507; H -0.147 1.306 3.276; H -1.149 1.856 1.926; H -1.379 -0.822 3.355; H -2.863 0.188 0.889; H -3.548 0.038 2.506; H -3.057 -1.409 1.627; H -0.329 -2.458 2.770; H -1.861 -2.986 0.868; H -0.483 -2.923 -0.240; H -0.555 -4.164 1.011; H 2.016 -1.848 2.370; H 1.702 -3.507 1.821; H 1.835 -2.196 0.645"}}, {"species": "SeH(NHiPr)", "name": "hydrido(isopropylamido)selenium", "formula": "C3H9NSe", "spin": "singlet", "starts_relaxed": {"by the learned potential": 32, "by DFT, until clearly higher": 3}, "in_PBE0-D3(BJ)": {"bonds_to_the_centre": [{"ligand": "H", "count": 1, "distances_Å": {"Se–H": 1.484}, "bond_order": 0.94, "relaxed_force_constant_N_per_m": 308, "ligand's_intrinsic_charge_e": 0.03}, {"ligand": "NHiPr", "count": 1, "distances_Å": {"Se–N": 1.839}, "bond_order": 0.98, "relaxed_force_constant_N_per_m": 285, "ligand's_intrinsic_charge_e": -0.17}], "angles_degrees": {"H–Se–N": [100]}, "centre's_charge_e": {"intrinsic": 0.14, "Bader": 0.45}, "dipole_moment_D": 1.73, "highest_filled_level_eV": -6.64, "orbital_gap_eV": 6.17, "zero_point_energy_kJ_per_mol": 311.5, "entropy_at_298_K_J_per_mol_K": 354, "strongest_harmonic_infrared_bands_[cm⁻¹,km/mol]": [[606, 37], [2300, 60], [2958, 39], [3046, 38], [3135, 53]], "atoms_Å": "Se 0.000 0.000 0.000; H 0.845 -0.639 -1.040; C -3.032 0.256 -2.793; C -2.130 -0.460 -1.804; C -2.927 -1.340 -0.862; N -1.402 0.561 -1.050; H -2.454 0.875 -3.485; H -3.740 0.898 -2.265; H -3.596 -0.467 -3.385; H -1.431 -1.096 -2.370; H -3.444 -2.123 -1.420; H -3.667 -0.742 -0.327; H -2.276 -1.818 -0.129; H -1.072 1.293 -1.664"}}, {"species": "propene", "name": "propene", "formula": "C3H6", "smiles": "C=CC", "spin": "singlet"}], "run_times": ["search over shapes, conformers and spins, with the learned potential OrbMol-v2, 3 runs (9 to 23 atoms): 18 to 130 s each on 4 vCPUs (AMD EPYC).", "PBE0-D3(BJ) relaxations and vibrations, in the DFT code (23 atoms): 267 s on 8 vCPUs (AMD EPYC).", "single points in four functionals, with PBE0's charges and bond orders, in the DFT code, 2 runs (23 atoms): 160 to 217 s each on 8 vCPUs (AMD EPYC).", "PBE0-D3(BJ) relaxations and vibrations, in the DFT code, 2 runs (9 to 14 atoms): 12 to 164 s each on 4 vCPUs (AMD EPYC).", "single points in four functionals, with PBE0's charges and bond orders, in the DFT code, 2 runs (9 to 14 atoms): 27 to 119 s each on 4 vCPUs (AMD EPYC).", "CCSD(T) in a triple-zeta basis, and MP2 in a quadruple-zeta one, in the DFT code, 2 runs (23 atoms): 459 to 476 s each on 32 vCPUs (AMD EPYC).", "CCSD(T) in a triple-zeta basis, and MP2 in a quadruple-zeta one, in the DFT code (14 atoms): 42 s on 16 vCPUs (AMD EPYC).", "CCSD(T) in a triple-zeta basis, and MP2 in a quadruple-zeta one, in the DFT code (9 atoms): 7 s on 8 vCPUs (AMD EPYC).", "search for the saddle point, with the learned potential OrbMol-v2 (23 atoms): 646 s on 4 vCPUs (AMD EPYC).", "PBE0-D3(BJ) saddle search and vibrations, in the DFT code (23 atoms): 145 s on 8 vCPUs (AMD EPYC)."]}